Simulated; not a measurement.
{"formula": "NaRh(CO3)2", "space_group": "R-3", "property": "band gap", "method": {"name": "HSE06, without phonons or spin–orbit coupling, but for the values that name the coupling", "program": "dft", "known_error": "In our tests on 13 compounds of Ru, Rh or Os without moments, to which it gave under 2.3 eV, HSE06's gap was always wider than the measured one, by 0.35 eV on average."}, "notes": ["If this gap lies between the filled and the empty d levels of Rh, excitations within that shell can absorb light far below it.", "Coordinates of k are in the reciprocal axes of the conventional cell."], "values": {"band_gap_eV": 3.91, "gap_type": "indirect", "valence_top_at": "zone-boundary point k = (0.5, 0, 0.5)", "conduction_bottom_at": "zone-boundary point k = (0, 0.5, 1)", "least_direct_gap_eV": 3.96, "least_direct_gap_at": "zone-boundary point k = (0.5, 0, 0.5)", "band_gap_with_spin_orbit_eV": 3.91}, "structure": {"cell": {"a": 4.716, "c": 16.066}, "sites": [["Na", "3a", 0, 0, 0], ["Rh", "3b", 0, 0, 0.5], ["C", "6c", 0, 0, 0.2369], ["O", "18f", 0.0173, 0.2806, 0.2389]], "relaxed_in": "r²SCAN", "starting_structure": "a calculated one from the Alexandria database"}, "ground_state": {"method": "r²SCAN", "program": "dft", "energy_above_hull_meV_per_atom": 0, "band_gap_eV": 2.36, "magnetic_order": "none"}, "notes_on_the_results": {"notes": ["Spin–orbit coupling doesn't change the gap in r²SCAN on this structure, and so is taken not to change HSE06's."]}, "run_times": {"this_property": ["HSE06 single point with band energies (10 atoms, 100 k-points, bands at 3 k-points): 11 s on 16 vCPUs (AMD EPYC).", "r²SCAN+SOC single point with band energies (10 atoms, 100 k-points, with a search for the band edges over many further k-points): 6 s on 16 vCPUs (AMD EPYC).", "Together these used 4.5 vCPU-minutes.", "Of these, the runs added for a study of the band edges with spin–orbit coupling (methods run: r²SCAN+SOC) used 96 vCPU-seconds.", "A calculation may also rest on runs that weren't added for it."]}}